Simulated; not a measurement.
{"material": "amorphous Ti₀.₈Sc₀.₂O₁.₉ on InAs", "family": "amorphous insulators on silicon, germanium and other cubic channels", "design": {"channel": "InAs", "host": "Ti", "guest": "Sc", "share": 0.2, "nitrogen": 0}, "what": "one periodic stack of amorphous Ti₀.₈Sc₀.₂O₁.₉ and InAs(001), with two interfaces", "formula": "In48Sc10Ti40As40O107", "method": "A stack is periodic, with two abrupt interfaces on InAs(001), and has no native oxide, interlayer, hydrogen or fixed charge. Both of the channel's faces end in In. The insulator has just enough extra anions to take the electrons of the faces' cut bonds. The insulator was melted and quenched between the faces by the learned potential PET-MAD, with every mass set to 25 u, under restraints that keep the channel whole, its back bonds free of anions, the anions apart and the film unpolarised. Then r²SCAN relaxed it for up to about eight steps at one k-point, with the channel's inner planes held, and lined up the two sides by the potentials at their atoms. The insulator's edges are medians over 6 cells of the glass alone, which PET-MAD quenched and r²SCAN relaxed. They are from PBE0 with 1/ε∞ of exact exchange, in one snapshot of PET-MAD's zero-point and 300 K vibrations. The channel's edges are HSE06's at r²SCAN's lattice, with the valence edge raised as spin–orbit coupling raises r²SCAN's. The code is our DFT code, but for the channel's lattice and spin–orbit shift and the glass's ε∞, which are VASP's.", "check_against_measurements": {"summary": "This method failed its check, against internal photoemission from one group on 12 channels and photoemission from seven groups on silicon. Between channels, a change in the insulator's conduction edge over the channel's valence edge was 0.68 eV off (root mean square), where 0.5 was allowed and predicting no change gives 0.70. A change of insulator was 0.69 eV off for electrons, against 0.64, and 0.87 for holes, against 0.92. Without silica, both were about twice as far off as predicting no change. Against internal photoemission, the conduction edges of insulators other than silica lay 0.5 eV too low on silicon, on average, and 0.5 eV too high on germanium. Barriers for holes were 0.7 eV too high on average, and Al₂O₃'s and HfO₂'s on silicon 0.9 to 2.3 eV too high. Nine of the alloy channels weren't compared, SiGe among them. The channel's gap, which the barrier for electrons subtracts, is unchecked, as are the density, the permittivity and the bonds.", "properties": {}}, "caveats": ["The potential feels no long-range field, and it sets where the ions near the interface end up, and so the interface's dipole. Melting eight pairs again in r²SCAN moved their mean barriers by up to 0.7 eV, and the standard errors leave that out.", "A stack has a gap if r²SCAN gives it over 0.3 eV at its one k-point. The others are averaged in, and the mean is unsound if they are the majority.", "By our own rule, a cell is partly crystallised if its cations' strongest Bragg peak is over half a perfect crystal's. Glassy ones have 0.15 to 0.4 of it, and some lie between.", "The hybrid's gaps of these glasses can miss those of real films by about 2 eV either way. Silica's is 9.9 eV against a measured 8.9 (Afanas'ev and Stesmans, 2000)."], "this_stack": {"electron_barrier_ev": 2.127, "hole_barrier_ev": 2.407, "r2scan_gap_at_one_k_point_ev": 1.234}, "mean_of_all_stacks": {"electron_barrier_ev": 2.13, "hole_barrier_ev": 2.405, "percent_with_a_gap": 100.0}, "partly_crystallised": false, "strongest_bragg_peak_of_the_cations": 0.181, "mean_atom_of_the_channel_faces": {"bonds_to_insulator_anions": 2.5, "bonds_to_insulator_cations": 0.5, "bonds_along_the_face": 0.0, "share_with_under_four_bonds": 0.0}, "largest_force_left_ev_angstrom": 0.069, "quench_ps": 13.8, "structure_from_learned_potential": {"lattice_angstrom": [[12.219, 0.0, 0.0], [0.0, 12.219, 0.0], [0.0, 0.0, 32.06]], "sites_fractional": [["In", 0.0154, 0.0236, 0.4711], ["In", 0.2656, 0.255, 0.4689], ["In", 0.0535, 0.549, 0.4743], ["In", 0.2642, 0.7739, 0.4743], ["In", 0.4811, 0.0096, 0.4732], ["In", 0.7224, 0.2268, 0.4892], ["In", 0.4889, 0.4733, 0.4691], ["In", 0.709, 0.7228, 0.4814], ["As", 0.1295, 0.385, 0.429], ["As", 0.3726, 0.125, 0.4194], ["As", 0.1253, 0.8808, 0.4271], ["As", 0.3794, 0.6285, 0.4296], ["As", 0.6369, 0.3641, 0.4284], ["As", 0.8699, 0.1421, 0.4313], ["As", 0.6207, 0.8759, 0.4327], ["As", 0.8779, 0.6341, 0.4355], ["In", 0.9998, 0.2563, 0.3818], ["In", 0.2464, 0.9977, 0.3776], ["In", 0.9969, 0.751, 0.3818], ["In", 0.2551, 0.5054, 0.3801], ["In", 0.507, 0.2535, 0.3793], ["In", 0.7532, 0.0027, 0.3838], ["In", 0.5037, 0.7524, 0.3811], ["In", 0.756, 0.5025, 0.3837], ["As", 0.125, 0.125, 0.3335], ["As", 0.375, 0.375, 0.3335], ["As", 0.125, 0.625, 0.3335], ["As", 0.375, 0.875, 0.3335], ["As", 0.625, 0.125, 0.3335], ["As", 0.875, 0.375, 0.3335], ["As", 0.625, 0.625, 0.3335], ["As", 0.875, 0.875, 0.3335], ["In", 0.0, 0.0, 0.2858], ["In", 0.25, 0.25, 0.2858], ["In", 0.0, 0.5, 0.2858], ["In", 0.25, 0.75, 0.2858], ["In", 0.5, 0.0, 0.2858], ["In", 0.75, 0.25, 0.2858], ["In", 0.5, 0.5, 0.2858], ["In", 0.75, 0.75, 0.2858], ["As", 0.125, 0.375, 0.2382], ["As", 0.375, 0.125, 0.2382], ["As", 0.125, 0.875, 0.2382], ["As", 0.375, 0.625, 0.2382], ["As", 0.625, 0.375, 0.2382], ["As", 0.875, 0.125, 0.2382], ["As", 0.625, 0.875, 0.2382], ["As", 0.875, 0.625, 0.2382], ["In", 0.0, 0.25, 0.1906], ["In", 0.25, 0.0, 0.1906], ["In", 0.0, 0.75, 0.1906], ["In", 0.25, 0.5, 0.1906], ["In", 0.5, 0.25, 0.1906], ["In", 0.75, 0.0, 0.1906], ["In", 0.5, 0.75, 0.1906], ["In", 0.75, 0.5, 0.1906], ["As", 0.125, 0.125, 0.1429], ["As", 0.375, 0.375, 0.1429], ["As", 0.125, 0.625, 0.1429], ["As", 0.375, 0.875, 0.1429], ["As", 0.625, 0.125, 0.1429], ["As", 0.875, 0.375, 0.1429], ["As", 0.625, 0.625, 0.1429], ["As", 0.875, 0.875, 0.1429], ["In", 0.0, 0.9932, 0.0943], ["In", 0.2545, 0.2469, 0.0975], ["In", 0.9976, 0.4994, 0.0923], ["In", 0.252, 0.7411, 0.095], ["In", 0.5034, 0.9996, 0.0973], ["In", 0.7537, 0.2512, 0.0943], ["In", 0.5036, 0.4966, 0.0955], ["In", 0.7581, 0.7475, 0.0933], ["As", 0.1323, 0.3641, 0.0482], ["As", 0.3816, 0.126, 0.05], ["As", 0.1125, 0.8505, 0.0478], ["As", 0.3691, 0.607, 0.0466], ["As", 0.6402, 0.3888, 0.0474], ["As", 0.8733, 0.1177, 0.0447], ["As", 0.6339, 0.8869, 0.0485], ["As", 0.8733, 0.6227, 0.0411], ["In", 0.0357, 0.2095, 0.0053], ["In", 0.2575, 0.9756, 0.0161], ["In", 0.0082, 0.7251, 0.9877], ["In", 0.2586, 0.4652, 0.994], ["In", 0.5149, 0.2554, 0.0067], ["In", 0.7219, 0.0304, 0.9942], ["In", 0.4891, 0.7595, 0.0148], ["In", 0.7223, 0.5389, 0.9881], ["O", 0.1459, 0.1382, 0.6524], ["Sc", 0.1742, 0.5862, 0.557], ["O", 0.715, 0.1974, 0.7523], ["O", 0.3868, 0.9053, 0.864], ["Ti", 0.8772, 0.4195, 0.6582], ["O", 0.1435, 0.0836, 0.9808], ["O", 0.0222, 0.2744, 0.9463], ["O", 0.0087, 0.0996, 0.5658], ["O", 0.5141, 0.7313, 0.6146], ["Ti", 0.7085, 0.6916, 0.8478], ["O", 0.0047, 0.9024, 0.7401], ["O", 0.6328, 0.1987, 0.6699], ["O", 0.3792, 0.9867, 0.7874], ["O", 0.0584, 0.7175, 0.923], ["Ti", 0.8615, 0.0389, 0.561], ["O", 0.6215, 0.4564, 0.9465], ["O", 0.2003, 0.427, 0.9322], ["Ti", 0.1076, 0.3225, 0.9077], ["O", 0.955, 0.9043, 0.594], ["O", 0.3972, 0.0883, 0.5288], ["O", 0.1156, 0.0246, 0.8827], ["O", 0.8433, 0.5239, 0.9422], ["O", 0.7782, 0.8002, 0.8199], ["Ti", 0.0807, 0.1021, 0.833], ["O", 0.8417, 0.3374, 0.8791], ["O", 0.2138, 0.9001, 0.9314], ["O", 0.6616, 0.7781, 0.5404], ["O", 0.2493, 0.616, 0.8887], ["O", 0.3935, 0.6992, 0.8242], ["Ti", 0.8735, 0.482, 0.8915], ["Ti", 0.5013, 0.2067, 0.5429], ["O", 0.3102, 0.2478, 0.7547], ["Ti", 0.3907, 0.1454, 0.7795], ["O", 0.2247, 0.2117, 0.909], ["O", 0.5274, 0.0753, 0.8838], ["O", 0.7857, 0.165, 0.5455], ["Ti", 0.5708, 0.5978, 0.6316], ["Ti", 0.2381, 0.0213, 0.6565], ["Ti", 0.4697, 0.7067, 0.7715], ["O", 0.376, 0.8735, 0.9876], ["O", 0.1037, 0.3272, 0.7232], ["O", 0.2532, 0.4795, 0.5177], ["O", 0.2885, 0.8236, 0.5835], ["O", 0.6553, 0.539, 0.5916], ["O", 0.9136, 0.2934, 0.7901], ["Ti", 0.396, 0.6374, 0.8768], ["O", 0.1477, 0.9125, 0.6392], ["Sc", 0.7789, 0.6885, 0.687], ["O", 0.3706, 0.1415, 0.6565], ["Ti", 0.3631, 0.4307, 0.549], ["Ti", 0.5273, 0.4747, 0.7071], ["O", 0.4883, 0.5047, 0.5358], ["O", 0.4674, 0.0895, 0.7275], ["O", 0.5403, 0.8921, 0.9339], ["Ti", 0.5847, 0.7495, 0.9241], ["Sc", 0.718, 0.2149, 0.6054], ["O", 0.7267, 0.779, 0.901], ["Ti", 0.6801, 0.1042, 0.7954], ["O", 0.6216, 0.1578, 0.9701], ["O", 0.8836, 0.5538, 0.6848], ["O", 0.8806, 0.8413, 0.9684], ["O", 0.6565, 0.404, 0.7218], ["O", 0.9133, 0.7642, 0.6596], ["O", 0.3398, 0.7896, 0.7575], ["Ti", 0.8899, 0.2353, 0.8405], ["O", 0.2958, 0.5143, 0.594], ["Ti", 0.7245, 0.2823, 0.7058], ["Sc", 0.0014, 0.6378, 0.6408], ["O", 0.5718, 0.1572, 0.5862], ["O", 0.6379, 0.5953, 0.6819], ["O", 0.0373, 0.4999, 0.5384], ["O", 0.5801, 0.1374, 0.4963], ["O", 0.6182, 0.3265, 0.5361], ["O", 0.1514, 0.1346, 0.4946], ["Ti", 0.1539, 0.1001, 0.5502], ["O", 0.8969, 0.5424, 0.6078], ["O", 0.4914, 0.9194, 0.5815], ["O", 0.1419, 0.5934, 0.9767], ["O", 0.7402, 0.161, 0.8439], ["O", 0.1303, 0.5463, 0.6517], ["O", 0.0468, 0.2448, 0.8583], ["Ti", 0.2728, 0.5267, 0.6544], ["O", 0.961, 0.0984, 0.7265], ["Ti", 0.6287, 0.8411, 0.5868], ["Ti", 0.4794, 0.0036, 0.8371], ["O", 0.3527, 0.0528, 0.9325], ["O", 0.1427, 0.9406, 0.5424], ["Ti", 0.3741, 0.7905, 0.6287], ["Ti", 0.0985, 0.8496, 0.8939], ["O", 0.0986, 0.1616, 0.7768], ["Sc", 0.2814, 0.2328, 0.6154], ["Ti", 0.1035, 0.0167, 0.7485], ["Sc", 0.6534, 0.1515, 0.9064], ["O", 0.8295, 0.9676, 0.6749], ["O", 0.4322, 0.496, 0.8879], ["O", 0.4166, 0.7345, 0.922], ["O", 0.4091, 0.3716, 0.973], ["Sc", 0.4042, 0.9208, 0.7276], ["O", 0.5353, 0.1474, 0.8013], ["O", 0.541, 0.8296, 0.7442], ["O", 0.8558, 0.1374, 0.6192], ["O", 0.0299, 0.4757, 0.892], ["O", 0.6599, 0.5617, 0.4943], ["O", 0.717, 0.7772, 0.6325], ["O", 0.0862, 0.7089, 0.5914], ["Sc", 0.3911, 0.1818, 0.8937], ["O", 0.7632, 0.9892, 0.7677], ["O", 0.4581, 0.331, 0.705], ["O", 0.3713, 0.9082, 0.6644], ["O", 0.6137, 0.7036, 0.7983], ["O", 0.4687, 0.5043, 0.6529], ["O", 0.2724, 0.0547, 0.5915], ["O", 0.9505, 0.8882, 0.8876], ["O", 0.1514, 0.9769, 0.7999], ["O", 0.2607, 0.3559, 0.656], ["Sc", 0.283, 0.853, 0.8139], ["Ti", 0.6554, 0.4745, 0.5407], ["O", 0.6062, 0.953, 0.8151], ["Ti", 0.9938, 0.2457, 0.7444], ["O", 0.8825, 0.3115, 0.7023], ["O", 0.2834, 0.4891, 0.7137], ["O", 0.8918, 0.9781, 0.5127], ["Ti", 0.254, 0.3482, 0.7134], ["O", 0.9651, 0.3487, 0.6152], ["O", 0.7767, 0.8006, 0.7325], ["O", 0.2284, 0.0041, 0.716], ["Ti", 0.1049, 0.8589, 0.5885], ["Ti", 0.8328, 0.8851, 0.9194], ["O", 0.6106, 0.6806, 0.9738], ["O", 0.3706, 0.8851, 0.5035], ["O", 0.7608, 0.0215, 0.9295], ["O", 0.1603, 0.8007, 0.8494], ["O", 0.7992, 0.5765, 0.856], ["O", 0.401, 0.3286, 0.4978], ["O", 0.4808, 0.5738, 0.7452], ["O", 0.1543, 0.2357, 0.5767], ["Ti", 0.1994, 0.0629, 0.9283], ["Ti", 0.8745, 0.9639, 0.7282], ["O", 0.7503, 0.3615, 0.6431], ["O", 0.7445, 0.9482, 0.5883], ["O", 0.3941, 0.2957, 0.5768], ["Sc", 0.0118, 0.1895, 0.6185], ["Ti", 0.498, 0.4111, 0.927], ["Ti", 0.9282, 0.4428, 0.5695], ["Ti", 0.1336, 0.5751, 0.919], ["Ti", 0.8406, 0.8769, 0.6311], ["Ti", 0.3895, 0.8924, 0.9294], ["O", 0.5704, 0.6637, 0.877], ["O", 0.8078, 0.4234, 0.5397], ["O", 0.5258, 0.2763, 0.904], ["O", 0.3529, 0.1421, 0.8366], ["Ti", 0.4845, 0.1906, 0.6867], ["O", 0.3173, 0.6767, 0.655], ["O", 0.9402, 0.0869, 0.8297], ["Ti", 0.6878, 0.8385, 0.7767], ["Ti", 0.3637, 0.9533, 0.557], ["O", 0.1511, 0.6731, 0.5035]]}, "structure_after_r2scan": {"lattice_angstrom": [[12.219, 0.0, 0.0], [0.0, 12.219, 0.0], [0.0, 0.0, 32.06]], "sites_fractional": [["In", 0.0141, 0.9991, 0.4792], ["In", 0.258, 0.2485, 0.4662], ["In", 0.0758, 0.538, 0.4793], ["In", 0.2608, 0.7689, 0.476], ["In", 0.4817, 0.0072, 0.4729], ["In", 0.7217, 0.2233, 0.4897], ["In", 0.4884, 0.4716, 0.4648], ["In", 0.7148, 0.722, 0.4827], ["As", 0.1241, 0.38, 0.427], ["As", 0.372, 0.1204, 0.4191], ["As", 0.123, 0.8736, 0.4277], ["As", 0.3749, 0.6278, 0.429], ["As", 0.6393, 0.3599, 0.4275], ["As", 0.8748, 0.1297, 0.4359], ["As", 0.6217, 0.8726, 0.4335], ["As", 0.8854, 0.6253, 0.4394], ["In", 0.9919, 0.2476, 0.3827], ["In", 0.2427, 0.9939, 0.3784], ["In", 0.992, 0.7448, 0.3831], ["In", 0.2518, 0.5027, 0.3801], ["In", 0.505, 0.2516, 0.3795], ["In", 0.7534, 0.002, 0.3853], ["In", 0.5026, 0.7518, 0.3816], ["In", 0.7583, 0.504, 0.3852], ["As", 0.125, 0.125, 0.3335], ["As", 0.375, 0.375, 0.3335], ["As", 0.125, 0.625, 0.3335], ["As", 0.375, 0.875, 0.3335], ["As", 0.625, 0.125, 0.3335], ["As", 0.875, 0.375, 0.3335], ["As", 0.625, 0.625, 0.3335], ["As", 0.875, 0.875, 0.3335], ["In", 0.0, 0.0, 0.2858], ["In", 0.25, 0.25, 0.2858], ["In", 0.0, 0.5, 0.2858], ["In", 0.25, 0.75, 0.2858], ["In", 0.5, 0.0, 0.2858], ["In", 0.75, 0.25, 0.2858], ["In", 0.5, 0.5, 0.2858], ["In", 0.75, 0.75, 0.2858], ["As", 0.125, 0.375, 0.2382], ["As", 0.375, 0.125, 0.2382], ["As", 0.125, 0.875, 0.2382], ["As", 0.375, 0.625, 0.2382], ["As", 0.625, 0.375, 0.2382], ["As", 0.875, 0.125, 0.2382], ["As", 0.625, 0.875, 0.2382], ["As", 0.875, 0.625, 0.2382], ["In", 0.0, 0.25, 0.1906], ["In", 0.25, 0.0, 0.1906], ["In", 0.0, 0.75, 0.1906], ["In", 0.25, 0.5, 0.1906], ["In", 0.5, 0.25, 0.1906], ["In", 0.75, 0.0, 0.1906], ["In", 0.5, 0.75, 0.1906], ["In", 0.75, 0.5, 0.1906], ["As", 0.125, 0.125, 0.1429], ["As", 0.375, 0.375, 0.1429], ["As", 0.125, 0.625, 0.1429], ["As", 0.375, 0.875, 0.1429], ["As", 0.625, 0.125, 0.1429], ["As", 0.875, 0.375, 0.1429], ["As", 0.625, 0.625, 0.1429], ["As", 0.875, 0.875, 0.1429], ["In", 0.9963, 0.9966, 0.0941], ["In", 0.2523, 0.2495, 0.0971], ["In", 0.9953, 0.5017, 0.0924], ["In", 0.2489, 0.7439, 0.0947], ["In", 0.5001, 0.0034, 0.0969], ["In", 0.752, 0.2523, 0.0939], ["In", 0.5021, 0.4978, 0.0951], ["In", 0.7554, 0.7504, 0.0932], ["As", 0.1294, 0.368, 0.0479], ["As", 0.3794, 0.1303, 0.0489], ["As", 0.1074, 0.8533, 0.0477], ["As", 0.3648, 0.6081, 0.0463], ["As", 0.6396, 0.3913, 0.0466], ["As", 0.8682, 0.1184, 0.0434], ["As", 0.6315, 0.8914, 0.0482], ["As", 0.8698, 0.6251, 0.0411], ["In", 0.0305, 0.2148, 0.0052], ["In", 0.249, 0.9839, 0.017], ["In", 0.0037, 0.7296, 0.988], ["In", 0.2536, 0.4695, 0.9928], ["In", 0.5118, 0.26, 0.0056], ["In", 0.7131, 0.0338, 0.9926], ["In", 0.4832, 0.7646, 0.0167], ["In", 0.7159, 0.5447, 0.9884], ["O", 0.1403, 0.142, 0.6509], ["Sc", 0.1647, 0.5848, 0.5647], ["O", 0.75, 0.167, 0.7453], ["O", 0.3779, 0.9066, 0.8639], ["Ti", 0.867, 0.4203, 0.6592], ["O", 0.1408, 0.0917, 0.9805], ["O", 0.0196, 0.2778, 0.9456], ["O", 0.9921, 0.1033, 0.5671], ["O", 0.5049, 0.73, 0.616], ["Ti", 0.6971, 0.6933, 0.8499], ["O", 0.9754, 0.9424, 0.7435], ["O", 0.6242, 0.1944, 0.671], ["O", 0.3748, 0.993, 0.787], ["O", 0.0508, 0.7221, 0.923], ["Ti", 0.8481, 0.0361, 0.5633], ["O", 0.6137, 0.4687, 0.9457], ["O", 0.1947, 0.4314, 0.9315], ["Ti", 0.103, 0.3274, 0.9068], ["O", 0.938, 0.9109, 0.5977], ["O", 0.3982, 0.0871, 0.5284], ["O", 0.1065, 0.0292, 0.8829], ["O", 0.8387, 0.5242, 0.9431], ["O", 0.7647, 0.7999, 0.8218], ["Ti", 0.0701, 0.1067, 0.8334], ["O", 0.8315, 0.3393, 0.8801], ["O", 0.2066, 0.9057, 0.9316], ["O", 0.6587, 0.7761, 0.542], ["O", 0.2404, 0.6234, 0.8897], ["O", 0.3811, 0.6988, 0.8245], ["Ti", 0.8659, 0.4836, 0.8922], ["Ti", 0.4967, 0.2088, 0.5418], ["O", 0.3071, 0.2542, 0.7558], ["Ti", 0.3946, 0.1533, 0.7774], ["O", 0.2208, 0.216, 0.9064], ["O", 0.524, 0.0806, 0.884], ["O", 0.7739, 0.1647, 0.5489], ["Ti", 0.557, 0.5935, 0.6314], ["Ti", 0.2278, 0.0227, 0.656], ["Ti", 0.4593, 0.7066, 0.7729], ["O", 0.3677, 0.8788, 0.9896], ["O", 0.1066, 0.3416, 0.7232], ["O", 0.2272, 0.4724, 0.5191], ["O", 0.2765, 0.8318, 0.5821], ["O", 0.6349, 0.5314, 0.591], ["O", 0.9076, 0.308, 0.7912], ["Ti", 0.3882, 0.6426, 0.8778], ["O", 0.1351, 0.9176, 0.6381], ["Sc", 0.7704, 0.6778, 0.686], ["O", 0.3616, 0.1393, 0.6522], ["Ti", 0.352, 0.4276, 0.5432], ["Ti", 0.5224, 0.4729, 0.7076], ["O", 0.4762, 0.5051, 0.5306], ["O", 0.4531, 0.0908, 0.7243], ["O", 0.5315, 0.8973, 0.9359], ["Ti", 0.5763, 0.7561, 0.926], ["Sc", 0.709, 0.2128, 0.6083], ["O", 0.7186, 0.7806, 0.9029], ["Ti", 0.6735, 0.0994, 0.7945], ["O", 0.6176, 0.1636, 0.9685], ["O", 0.8864, 0.5535, 0.6853], ["O", 0.8771, 0.8465, 0.9681], ["O", 0.6418, 0.3852, 0.7267], ["O", 0.9023, 0.7642, 0.6611], ["O", 0.3272, 0.7936, 0.7586], ["Ti", 0.8816, 0.2426, 0.8396], ["O", 0.3041, 0.5158, 0.5911], ["Ti", 0.7211, 0.2771, 0.7059], ["Sc", 0.9916, 0.6391, 0.6403], ["O", 0.5603, 0.1667, 0.5877], ["O", 0.6327, 0.5762, 0.6804], ["O", 0.0248, 0.5054, 0.5417], ["O", 0.5779, 0.1358, 0.4965], ["O", 0.6052, 0.3276, 0.5316], ["O", 0.1465, 0.1332, 0.4952], ["Ti", 0.1385, 0.1056, 0.5506], ["O", 0.8792, 0.5498, 0.6082], ["O", 0.4828, 0.9159, 0.5823], ["O", 0.1339, 0.5962, 0.9766], ["O", 0.7328, 0.1644, 0.8417], ["O", 0.1278, 0.5464, 0.6347], ["O", 0.0368, 0.2485, 0.8581], ["Ti", 0.2704, 0.5267, 0.6497], ["O", 0.9709, 0.1324, 0.7181], ["Ti", 0.6207, 0.8382, 0.5881], ["Ti", 0.4652, 0.0073, 0.8389], ["O", 0.3465, 0.0571, 0.9316], ["O", 0.1102, 0.9428, 0.5385], ["Ti", 0.3638, 0.7948, 0.6266], ["Ti", 0.0897, 0.8551, 0.8942], ["O", 0.0904, 0.1739, 0.778], ["Sc", 0.27, 0.2343, 0.6131], ["Ti", 0.0942, 0.0345, 0.748], ["Sc", 0.6516, 0.1575, 0.9046], ["O", 0.8103, 0.9686, 0.6805], ["O", 0.4213, 0.5003, 0.8879], ["O", 0.4056, 0.7396, 0.9241], ["O", 0.405, 0.3722, 0.9711], ["Sc", 0.3941, 0.921, 0.7278], ["O", 0.5437, 0.1712, 0.7908], ["O", 0.5276, 0.8288, 0.7455], ["O", 0.8453, 0.1379, 0.6241], ["O", 0.0227, 0.4786, 0.8911], ["O", 0.6544, 0.5637, 0.4934], ["O", 0.7066, 0.7749, 0.6345], ["O", 0.0669, 0.7184, 0.5906], ["Sc", 0.3908, 0.188, 0.8945], ["O", 0.7481, 0.9749, 0.7663], ["O", 0.4422, 0.3305, 0.7015], ["O", 0.3597, 0.9079, 0.6641], ["O", 0.5959, 0.7041, 0.8018], ["O", 0.4539, 0.5056, 0.6546], ["O", 0.2562, 0.056, 0.5869], ["O", 0.942, 0.8924, 0.8866], ["O", 0.1457, 0.9888, 0.7991], ["O", 0.2555, 0.3584, 0.6542], ["Sc", 0.2717, 0.8608, 0.8134], ["Ti", 0.6421, 0.4741, 0.5384], ["O", 0.5953, 0.9676, 0.8147], ["Ti", 0.995, 0.2664, 0.7449], ["O", 0.8762, 0.3247, 0.7044], ["O", 0.2755, 0.4976, 0.71], ["O", 0.8726, 0.9706, 0.5157], ["Ti", 0.2576, 0.3552, 0.7118], ["O", 0.9502, 0.3515, 0.6159], ["O", 0.7464, 0.7607, 0.7359], ["O", 0.2164, 0.0075, 0.7149], ["Ti", 0.086, 0.8654, 0.5877], ["Ti", 0.8262, 0.8881, 0.9194], ["O", 0.603, 0.6875, 0.9756], ["O", 0.3642, 0.8867, 0.5031], ["O", 0.7557, 0.0249, 0.9284], ["O", 0.1505, 0.8085, 0.8492], ["O", 0.7893, 0.5777, 0.8575], ["O", 0.3895, 0.3329, 0.4932], ["O", 0.4757, 0.572, 0.7449], ["O", 0.1378, 0.2405, 0.5768], ["Ti", 0.1939, 0.0695, 0.9276], ["Ti", 0.8561, 0.0223, 0.7289], ["O", 0.7376, 0.3576, 0.6469], ["O", 0.7297, 0.9497, 0.5924], ["O", 0.3796, 0.295, 0.5723], ["Sc", 0.9993, 0.1913, 0.6203], ["Ti", 0.4932, 0.4165, 0.926], ["Ti", 0.9131, 0.4488, 0.5706], ["Ti", 0.1246, 0.5795, 0.9188], ["Ti", 0.8263, 0.8788, 0.6359], ["Ti", 0.3786, 0.8937, 0.9321], ["O", 0.558, 0.6701, 0.879], ["O", 0.794, 0.4228, 0.5407], ["O", 0.5258, 0.2829, 0.9027], ["O", 0.3663, 0.1453, 0.8362], ["Ti", 0.4737, 0.1904, 0.6833], ["O", 0.3035, 0.6793, 0.6512], ["O", 0.9299, 0.0925, 0.827], ["Ti", 0.6771, 0.8307, 0.7758], ["Ti", 0.359, 0.9558, 0.5554], ["O", 0.1535, 0.673, 0.5093]]}, "definitions": "The barrier for holes is the channel's valence edge less the insulator's, and that for electrons is the insulator's conduction edge less the channel's. By our own rule, the glass's valence edge passes over one filled level for every 20 anions, which in oxides usually puts it 0.2 to 0.7 eV under the highest, and with nitrogen can put it further. Its conduction edge passes over up to as many empty levels that are spread over fewer than ten atoms.", "run_times": ["r²SCAN and HSE06 on the channel's crystal in our DFT code (8 atoms): 52 s on 16 vCPUs (AMD EPYC).", "melt, quench and vibrations of the glass with PET-MAD, 6 runs (116 atoms): 2,890 to 3,212 s each on 4 vCPUs (AMD EPYC).", "r²SCAN relaxation of the glass in our DFT code, 6 runs (116 atoms): 188 to 432 s each on 16 vCPUs (AMD EPYC, Intel Xeon).", "levels of the glass in our DFT code, once with HSE06 and twice with dielectric-dependent PBE0, 6 runs (116 atoms): 326 to 582 s each on 16 vCPUs (AMD EPYC, Intel Xeon).", "melt and quench of the insulator on the channel with PET-MAD, 10 runs (245 atoms): 967 to 2,155 s each on 16 vCPUs (AMD EPYC).", "r²SCAN relaxation of the stack in our DFT code, 10 runs (245 atoms): 308 to 577 s each on 16 vCPUs (AMD EPYC, Intel Xeon)."]}